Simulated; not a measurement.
{"formula": "RhO2", "space_group": "Pa-3", "property": "Bader charges", "method": {"name": "r²SCAN, with Bader's analysis of the density", "program": "our DFT code", "known_error": "In our tests on over 100 crystals, our DFT code's and VASP's mean charges of an element differed by 0.01 e in the median, and by about 0.3 e at most, in perchlorates, where our DFT code's match a calculation with all the electrons."}, "notes": ["A Bader charge is not an oxidation state: in a salt it's usually smaller, and in an alloy it also counts how the atoms share the space.", "Our own script averages the atoms' charges, and gives any maximum of the density on a bond between two like atoms of a non-metal or metalloid to those atoms.", "Electrons between the atoms, as in an electride, count as an atom's unless the density has a maximum there.", "The remaining notes are on the crystal's structure and ground state.", "Without a U, r²SCAN can turn an insulating oxide or halide with moments into a metal.", "r²SCAN can give a metal moments that are too large, or that the real one lacks, and can choose the wrong order."], "caution": "The crystal's structure or ground state is in some doubt; see the notes after the results.", "values": {"mean_charges_e": {"Rh": 1.65, "O": -0.83}, "mean_basin_volumes_Å3": {"Rh": 10.5, "O": 8.9}}, "structure": {"cell": {"a": 4.843}, "sites": [["Rh", "4a", 0, 0, 0], ["O", "8c", 0.3527, 0.3527, 0.3527]], "relaxed_in": "r²SCAN", "starting_structure": "a calculated one from the Open Quantum Materials Database"}, "ground_state": {"method": "r²SCAN", "program": "our DFT code", "energy_above_hull_meV_per_atom": 56, "magnetic_order": "ferromagnetic"}, "notes_on_the_results": {"notes": ["The remaining notes are on the crystal's structure and ground state.", "The crystal lies 56 meV per atom above another structure of this formula, a measured one (COD 1538934) in space group P4_2/mnm.", "The ground state leaves out spin–orbit coupling, which is strong on Rh, and can change or remove the moments, and with them the order and any gap."]}, "run_times": {"this_property": ["Our DFT code, r²SCAN single point with Bader charges (12 atoms, 864 k-points, spin-polarised): 38 s on 4 vCPUs (AMD EPYC)."]}}